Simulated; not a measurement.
{"formula": "MnScCl5", "space_group": "C2/c", "property": "orbital make-up of the electronic states", "method": {"name": "r²SCAN+U+rVV10 (U = 1.7 eV on Mn), with Löwdin's projections of the states", "program": "our DFT code", "known_error": "In our tests on eleven compounds of Cr to Ni, VASP's U, which acts on other orbitals than our DFT code's, gave the d states 1 to 9 points more of the valence edge, in one made the lowest empty state another band's, and moved the d states' centre up by up to 0.4 eV and the anion's p down by up to 0.6 in the five where those were compared, while another choice of orbitals often changes a share by 10 to 60% of itself."}, "notes": ["Our DFT code projects the states on free atoms' orbitals, made orthogonal by Löwdin's method, and our own script averages over energy, so counts and shares are approximate.", "A shell's centre is the mean energy of the middle 80% of its filled states, over all its element's atoms, and its marks are the means around their 10% and 90% points. Its count includes its share of the bonds, so a formally empty shell has one too.", "Energies are from the valence-band top, and states are counted down to −12 eV, or −17 for Sc 3d and Cl 3p. A shell may have gaps between its marks, so its centre is a mean and needn't be a level. Weight in a distant band can pull a mark far out, and the centre too.", "The U lowers the filled states of the shell that it acts on and raises the empty ones, so these figures depend on its size.", "The shares of the highest filled and the lowest empty state are means over any states that are degenerate with them. Those within 0.3 eV can differ, since a flatter band nearby can outweigh that state.", "The rest of the states lies in shells that aren't named, such as most elements' outer s, or in no orbital, as between the atoms. Most metals' empty p shells aren't projected on, so their neighbours' counts and shares take in part of that weight.", "The d shell of Sc is wide enough to take in part of the neighbours' states, so its weight in the filled states can be too high.", "The remaining notes are on the crystal's structure and ground state.", "In our tests on five chlorides and bromides, the gap in r²SCAN with a U was up to 1.5 eV too narrow.", "r²SCAN+U+rVV10 can choose the wrong magnetic order, or give one to a crystal that really has none."], "structure": {"cell": {"a": 9.715, "b": 8.889, "c": 9.856, "beta": 119.89}, "sites": [["Mn", "4e", 0, 0.1428, 0.25], ["Sc", "4c", 0.25, 0.25, 0], ["Cl", "4e", 0, 0.694, 0.25], ["Cl", "8f", 0.1132, 0.3152, 0.1474], ["Cl", "8f", 0.1821, -0.021, 0.986]], "relaxed_in": "r²SCAN+U+rVV10 (U = 1.7 eV on Mn)", "starting_structure": "a calculated one from the Alexandria database"}, "values": {"filled_shells": {"Mn 3d": {"electrons_per_atom": 5.2, "centre_eV": -2.39, "lower_mark_eV": -3.7, "upper_mark_eV": -0.3}, "Sc 3d": {"electrons_per_atom": 1.5, "centre_eV": null, "lower_mark_eV": null, "upper_mark_eV": -1.1}, "Cl 3p": {"electrons_per_atom": 5.5, "centre_eV": -1.8, "lower_mark_eV": -3.4, "upper_mark_eV": -0.5}}, "shares_within_0.3_eV_of_the_valence_band_top_percent": {"Cl 3p": 75, "Mn 3d": 22, "Sc 3d": 1, "the rest": 1}, "shares_within_0.3_eV_of_the_conduction_band_bottom_percent": {"Sc 3d": 87, "Cl 3p": 6, "Mn 3d": 3, "the rest": 4}, "shares_of_the_highest_filled_state_percent": {"Cl 3p": 74, "Mn 3d": 24, "Sc 3d": 1, "the rest": 1}, "shares_of_the_lowest_empty_state_percent": {"Sc 3d": 88, "Mn 3d": 5, "Cl 3p": 4, "the rest": 3}}, "ground_state": {"method": "r²SCAN+U+rVV10", "program": "our DFT code", "energy_above_hull_meV_per_atom": 92, "magnetic_order": "antiferromagnetic"}, "notes_on_the_results": {"notes": ["Part of Sc 3d lies far down, among the s bands, which pull its lower mark down to −11.1 eV, and can pull its centre too, which comes out at −2.93 eV, so neither is given as a value."]}, "run_times": {"this_property": ["Our DFT code, r²SCAN+U+rVV10 single point with density of states (14 atoms, 4×4×4 k-mesh, 9×9×9 k-mesh for the density of states, spin-polarised): 3.9 min on 16 vCPUs (Intel Xeon)."]}}